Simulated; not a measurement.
{"formula": "La2Ag2Au", "space_group": "Amm2", "property": "Bader charges", "method": {"name": "r²SCAN, with Bader's analysis of the density", "program": "our DFT code", "known_error": "In our tests on over 100 crystals, our DFT code's and VASP's mean charges of an element differed by 0.01 e in the median, and by about 0.3 e at most, in perchlorates, where our DFT code's match a calculation with all the electrons."}, "notes": ["Sites are numbered by element in the order of the structure's list, and are given only where an element's atoms differ by 0.05 e or more.", "A Bader charge is not an oxidation state: in a salt it's usually smaller, and in an alloy it also counts how the atoms share the space.", "Our own script averages the atoms' charges, and gives any maximum of the density on a bond between two like atoms of a non-metal or metalloid to those atoms.", "Electrons between the atoms, as in an electride, count as an atom's unless the density has a maximum there.", "The values leave out spin–orbit coupling."], "values": {"mean_charges_e": {"La": 1.45, "Ag": -0.85, "Au": -1.19}, "charges_of_unlike_sites_e": {"La1": 1.42, "La2": 1.48, "Ag1": -0.72, "Ag2": -0.98}, "mean_basin_volumes_Å3": {"La": 24.1, "Ag": 27.1, "Au": 27.5}}, "structure": {"cell": {"a": 3.877, "b": 4.435, "c": 15.087}, "sites": [["La", "2a", 0, 0, 0], ["La", "2a", 0, 0, 0.245], ["Ag", "2b", 0.5, 0, 0.43], ["Ag", "2b", 0.5, 0, 0.6217], ["Au", "2b", 0.5, 0, 0.8173]], "relaxed_in": "r²SCAN", "starting_structure": "a calculated one from the Alexandria database"}, "ground_state": {"method": "r²SCAN", "program": "our DFT code", "energy_above_hull_meV_per_atom": 65, "magnetic_order": "none"}, "run_times": {"this_property": ["Our DFT code, r²SCAN single point with Bader charges (5 atoms, 672 k-points): 50 s on 4 vCPUs (AMD EPYC)."]}}